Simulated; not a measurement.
{"step": "HfCp2(NH)Cl2* → Hf(HCl)Cp2NCl*", "abbreviations": {"Cp": "cyclopentadienyl, C5H5"}, "face": "HfN(100)", "about": "Part of a network of reactions for the thermal atomic layer deposition of HfN on itself. The slab was cut from the crystal at rev-vdW-DF2's lattice (a = 4.529 Å), and is 6.9 Å thick, with its lowest 50% of atoms held and Hf and N outermost. In rev-vdW-DF2 it had the lowest surface energy of 6 endings with the film's own formula, of 6 low-index faces that aren't polar, each in its smallest cell. In rev-vdW-DF2's tests of this slab with Cl, CO and an adatom, a finer k-mesh than the energies' moved an energy of adsorption by up to 0.02 eV (1.1%), a wider cell (where the site was the same) by 0.01 eV (0.6%), and more held layers by 0.07 eV (3.0%), where the percentages are of those energies' mean size. Its low work function can bring the program's warning of density in the vacuum, but 7.5 Å more vacuum moved the energies of NH₃, NH₂ and Br by at most 0.001 eV (0.1% of their binding). Vibrations are taken on a rigid slab, so by the reduced mass the stretch of a bond to one of its N, other than H's, can be a quarter or more too low.", "method": "Plane-wave PAW DFT in our DFT code. rev-vdW-DF2 made the structures and vibrations, from starts that learned potentials proposed, and r²SCAN+rVV10, optB88-vdW and RPBE are single points on those structures. optB88-vdW is close kin to rev-vdW-DF2, so their agreement shows little, and RPBE has no dispersion, so it binds large fragments too weakly. A star marks what is adsorbed. Each fragment is alone in its cell on a clean face, where a film that grows is crowded and rough. Energies are electronic, with no zero-point energy unless they say so. The slab is Hf60N60, with its lowest 60 atoms held, in a cell of 1.54 nm² by 27.5 Å, with a dipole correction. Its k-mesh is 2×2 shifted for structures and 3×3 shifted for energies, which are extrapolated from a Gaussian smearing of 0.2 eV. Each energy had a search for lower electronic states. rev-vdW-DF2's also tested for a magnet, and the other methods have spin only where it found one. Wavenumbers are with the slab held still, so by the reduced mass the stretch of a bond to one of its atoms is too low, by up to about half where that atom is much the lighter. Reactants and products are each at their lowest found, and apart, from runs that aren't among those timed here. Atoms count as bonded within 1.22 times the sum of their covalent radii plus 0.1 Å, and hollows of different stacking aren't told apart.", "search": "The learned potential PET-MAD began 36 scans and 80 guesses with the bonds half made, and refined the lowest. DFT tried 1 of the lowest paths, and a lower one may exist. Moves between sites and conformers are taken to be faster than the step. One calculator jumped between all these structures, which is the likely cause of any warning on its trajectory's energy.", "known_errors": ["Against 15 barriers of small molecules on Ru, Rh, Ir and NiAl, derived from measurements (three are those of functionals that match molecular beams, one of them RPBE), the mean absolute error was 0.41 eV (46% of the mean size) in rev-vdW-DF2, 0.50 (55%) in r²SCAN+rVV10, 0.35 (39%) in optB88-vdW and 0.16 (18%) in RPBE. On average rev-vdW-DF2 put the 7 from the gas 0.56 eV (77%) too low, the 5 splittings on the surface 0.29 eV (31%) too low and the 3 recombinations 0.28 eV (22%) too high. In rev-vdW-DF2, 29 differences between them of over 0.2 eV (0.87 on average) were 58% off, and 86% had the right sign. So rev-vdW-DF2 missed our pass mark (0.2 eV and 25%, with differences under 50% off and 85% right in sign). RPBE met it. Trends between faces are barely tested. No measured case had a halogen, a precursor or a large ligand, or was on Mo or a silicide.", "In all 26 whole reactions that were checked against tabulated enthalpies (of metal halides, carbonyls and RuO₄), all four methods put the way from the gaseous precursor to the film too far uphill, by a mean 1.6 to 1.9 eV a molecule (47% to 57% of the mean size). Their spread doesn't show this error, and how it's shared among the steps is unknown.", "A random 162 steps were searched again on PET-MAD alone, about three times as hard and from another seed. In rev-vdW-DF2 its top was over 0.1 eV lower (about 14% of a typical barrier) in 24, and that much higher in 11. Only 10 of the lower ones were converged saddles that lead to the products, and those were at most 0.5 eV lower.", "As a test of the program alone, VASP made r²SCAN+rVV10 single points on the same structures for 1099 steps of smaller fragments without spin. Its barriers differed from our DFT code's by a mean 0.004 eV (0.6% of their mean size), and by at most 0.03."], "outcome": "On the lowest proposed path DFT couldn't converge this step's saddle, so the barrier is only an estimate, which may be too high or too low. The top is no stationary point: DFT relaxed it with its reacting coordinates held where PET-MAD's path was highest, and with springs on any other bond within the adsorbate that was about to part. Its distances from the slab were held too, as a first relaxation slid away from that point or was otherwise unsound. ", "reaction_energy_eV": {"r²SCAN+rVV10": 2.84, "optB88-vdW": 2.67, "RPBE": 2.13, "signs": "agree"}, "in_rev-vdW-DF2": {"apart": {"HfCp2(NH)Cl2*": "Hf to 1 Hf; C to 1 Hf (×2); Cl to 1 Hf (×2); N to 1 Hf", "Hf(HCl)Cp2NCl*": "Hf to 1 Hf; C to 1 Hf; Cl to 1 Hf; N to 1 Hf"}, "at_the_top": {"bonds_to_the_slab_Å": {"Hf1–Hf(s)": [3.59], "C2–Hf(s)": [2.61], "C10–Hf(s)": [2.49], "H11–Hf(s)": [2.18], "Cl22–Hf(s)": [2.71], "Cl23–Hf(s)": [2.68], "N24–Hf(s)": [1.96]}, "own_bonds_Å": {"Hf1–C4": 2.37, "C2–C4": 1.45, "C4–C6": 1.44, "C6–C8": 1.39, "C2–C10": 1.43, "C8–C10": 1.42, "Hf1–C12": 2.47, "Hf1–C14": 2.48, "C12–C14": 1.42, "Hf1–C16": 2.56, "C14–C16": 1.42, "Hf1–C18": 2.6, "C16–C18": 1.42, "Hf1–C20": 2.55, "C12–C20": 1.42, "C18–C20": 1.41, "Hf1–Cl22": 3.03, "Hf1–Cl23": 2.57, "Hf1–N24": 1.89, "Cl22–H25": 1.3}, "bader_charge_e": -1.49, "bader_charges_e": {"Hf1": 2.1, "C2": -0.22, "C4": -0.29, "C6": -0.05, "C8": -0.05, "C10": -0.21, "C12": -0.17, "C14": -0.16, "C16": -0.14, "C18": -0.13, "C20": -0.15, "Cl22": -0.38, "Cl23": -0.74, "N24": -1.49}, "work_function_eV": {"clean": 2.87, "with_it": 2.85}, "d_band_centre_of_the_bonded_atoms_when_clean_eV": 1.44, "largest_move_of_a_slab_atom_Å": 0.46, "wavenumbers_cm-1": "525i 298i 34 35 55 60 67 78 89 92 98 106 116 120 152 175 201 207 227 232 241 269 277 297 437 572 596 603 605 608 665 719 768 779 786 800 823 835 835 858 879 881 891 914 924 1003 1005 1007 1018 1057 1059 1070 1106 1127 1189 1251 1299 1316 1361 1364 1389 1427 1429 1435 2495 2757 2962 2998 3105 3128 3129 3136 3142 3148 3155"}}, "run_times": ["a search for a fragment's poses with the learned potential PET-MAD (145 atoms): 1,604 s on 16 vCPUs (Intel Xeon).", "a search for a step's saddles with the learned potential PET-MAD (145 atoms): 2,768 s on 16 vCPUs (AMD EPYC).", "rev-vdW-DF2 search for a saddle and its ends in our DFT code, with the learned potential PET-MAD choosing the steps (145 atoms): 3,633 s on 16 vCPUs (AMD EPYC).", "rev-vdW-DF2 relaxation of a slab in our DFT code (120 atoms): 125 s on 16 vCPUs (AMD EPYC).", "a run of our DFT code that needed more memory, 2 runs (120 to 145 atoms): 345 to 999 s each on 16 vCPUs (AMD EPYC, Intel Xeon).", "rev-vdW-DF2 single point on a slab in our DFT code, with a search for lower electronic states, 2 runs (120 to 145 atoms): 661 to 1,102 s each on 32 vCPUs (AMD EPYC, Intel Xeon).", "r²SCAN+rVV10 single point on a slab in our DFT code, with a search for lower electronic states, 2 runs (120 to 145 atoms): 994 to 1,368 s each on 16 vCPUs (Intel Xeon).", "optB88-vdW single point on a slab in our DFT code, with a search for lower electronic states, 2 runs (120 to 145 atoms): 239 to 323 s each on 16 vCPUs (AMD EPYC, Intel Xeon).", "RPBE single point on a slab in our DFT code, with a search for lower electronic states, 2 runs (120 to 145 atoms): 177 to 226 s each on 16 vCPUs (AMD EPYC, Intel Xeon).", "rev-vdW-DF2 single point on a slab in our DFT code, with a search for lower electronic states (120 atoms): 122 s on 16 vCPUs (AMD EPYC).", "rev-vdW-DF2 relaxation of a held top in our DFT code, with the learned potential PET-MAD choosing the steps (145 atoms): 549 s on 16 vCPUs (Intel Xeon).", "rev-vdW-DF2 force constants of an adsorbate by finite differences in our DFT code, 5 runs (145 atoms): 1,287 to 5,971 s each on 16 vCPUs (AMD EPYC, Intel Xeon)."]}